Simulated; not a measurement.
{"formula": "Rh7Zn5B3", "space_group": "Pmma", "property": "electric field gradients and quadrupole couplings", "method": {"name": "r²SCAN", "program": "dft", "known_error": "In our tests on 74 crystals, 83 quadrupole couplings of various elements lay typically 10% from the measured ones, and within 25% four times in five, though small ones can be far off."}, "notes": ["The gradients are for atoms at rest. Vzz is the tensor's principal value of largest size. A coupling is the size of eQVzz/h, for the isotope's tabulated quadrupole moment Q (Stone, IAEA, INDC(NDS)-0833, 2021). A site's number counts its element's sites in the structure's order."], "values": {"sites": {"Rh1": {"Vzz_1e21_V_per_m2": -3.32, "asymmetry": 0.57}, "Rh2": {"Vzz_1e21_V_per_m2": -4.25, "asymmetry": 0.19}, "Rh3": {"Vzz_1e21_V_per_m2": -4.96, "asymmetry": 0.27}, "Rh4": {"Vzz_1e21_V_per_m2": 4.82, "asymmetry": 0.13}, "Rh5": {"Vzz_1e21_V_per_m2": 2.27, "asymmetry": 0.55}, "Zn1": {"Vzz_1e21_V_per_m2": -3.13, "asymmetry": 0.75, "isotope": "67Zn", "quadrupole_coupling_size_MHz": 9.23, "highest_NQR_line_MHz": 2.54}, "Zn2": {"Vzz_1e21_V_per_m2": -1.36, "asymmetry": 0.3, "isotope": "67Zn", "quadrupole_coupling_size_MHz": 4.01, "highest_NQR_line_MHz": 1.18}, "Zn3": {"Vzz_1e21_V_per_m2": -2.27, "asymmetry": 0.08, "isotope": "67Zn", "quadrupole_coupling_size_MHz": 6.71, "highest_NQR_line_MHz": 2.01}, "B1": {"Vzz_1e21_V_per_m2": -0.28, "asymmetry": 0.18, "Vzz_axis": "along b", "isotope": "11B", "quadrupole_coupling_size_MHz": 0.277, "highest_NQR_line_MHz": 0.139}, "B2": {"Vzz_1e21_V_per_m2": 0.62, "asymmetry": 0.15, "Vzz_axis": "at 84° to its shortest bond (to Rh)", "isotope": "11B", "quadrupole_coupling_size_MHz": 0.613, "highest_NQR_line_MHz": 0.308}}}, "structure": {"cell": {"a": 10.998, "b": 2.835, "c": 11.675}, "sites": [["Rh", "2a", 0, 0, 0], ["Rh", "2e", 0.25, 0, 0.0243], ["Rh", "2e", 0.25, 0, 0.6836], ["Rh", "4i", 0.079, 0, 0.2205], ["Rh", "4i", 0.1254, 0, 0.464], ["Zn", "2f", 0.25, 0.5, 0.313], ["Zn", "4j", 0.0482, 0.5, 0.6347], ["Zn", "4j", 0.1295, 0.5, 0.8478], ["B", "2f", 0.25, 0.5, 0.54], ["B", "4j", 0.1177, 0.5, 0.0933]], "relaxed_in": "r²SCAN", "starting_structure": "a calculated one from the Materials Project"}, "ground_state": {"method": "r²SCAN", "program": "dft", "energy_above_hull_meV_per_atom": 0, "magnetic_order": "none"}, "notes_on_the_results": {"notes": ["By Löwdin's projections, B1's p orbital along the axis of Vzz holds 0.85 electrons, and the two across it 0.90 each on average; B2's p orbital along the axis of Vzz holds 0.80 electrons, and the two across it 0.86 each on average. These counts move charge from anions to cations, so they compare only between sites with like neighbours, and to about 0.03 electron. In our tests an imbalance of under 0.2 electron followed the gradient poorly.", "At Rh1, Rh2, Rh3, Rh4, Rh5, Zn1, Zn2 and Zn3, a coarser mesh of k-points may change the gradient by up to a quarter, or by 0.04 × 10²¹ V/m² where it is small."]}, "run_times": {"this_property": ["r²SCAN single point with electric field gradients, 2 runs (30 atoms): 26 s (144 k-points) and 42 s (288 k-points) on 16 vCPUs (AMD EPYC).", "r²SCAN single point (30 atoms, 234 k-points): 51 s on 16 vCPUs (AMD EPYC).", "Together these used 32 vCPU-minutes."]}}